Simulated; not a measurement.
{"material": "amorphous Mo₅₇N₂₄Zn₁₉", "family": "amorphous metals", "design": {"base": "Mo", "second": "Zn", "second_percent": 19, "third": "N", "third_percent": 24, "fourth": null, "fourth_percent": 0}, "nominal_atomic_percent": {"Mo": 57.0, "N": 24.0, "Zn": 19.0}, "method": "One cell of this glass, which learned potentials quenched from the melt and DFT then relaxed. One cell's values scatter about the glass's. Where there is nitrogen, springs keep its atoms from pairing while a cell is hot, so a real melt might lose that nitrogen as gas. So fast a quench leaves more disorder than a real glass has, and the composition may really crystallise or unmix. VASP then calculated the cells in r²SCAN at one k-point, without spin. A cell counts as relaxed if no force is over 0.15 eV/Å. For the moduli, our DFT code relaxed the atoms of this cell further, to a tolerance of 0.01 eV/Å, in r²SCAN at one k-point, at VASP's volume and with spin treated as in VASP. Atoms moved by up to 0.30 Å, so the moduli are of a slightly different structure from the other values'. Our DFT code then relaxed the atoms again under each of six strains, at ±1%. A cell gives no moduli if an atom then moves by over 0.15 Å. One k-point is coarse for a metal, so a finer mesh could move the moduli either way. The moduli are Voigt's averages, an upper bound. Neighbours are counted within the mean of their solid-angle shells (but within 0.4 Å of the sum of their covalent radii for a pair with N), and their means are over the atoms. The mean bond length averages each kind of bond's median. The formation energy is from the elements' crystals and molecules, whose runs had their own cutoff and k-meshes, with no correction.", "check_against_measurements": {"summary": "Against measurements on amorphous metals, this method's mean error, and its root-mean-square error in a change, were: density 3% high and 9% (31 cases); Young's modulus 9% low and 17% (58 cases, and 2 with no value). Over amorphous materials of all sorts, they were 1% high and 2% for 50 bond lengths, and 1% high and 13% for 53 coordination numbers. No formation energy or thermal conductivity was compared. Magnetisations were compared almost only for alloys rich in Fe, Co and Ni. The spins start parallel, so a dilute alloy can keep a moment here and really be no ferromagnet, as Co₄₅Y₅₅ did, with 0.12 T. Moduli for which DFT relaxed the atoms under strain, as here, weren't compared with measurements. In those that were, a learned potential proposed how the atoms shift, which relaxes them less fully, and so gives stiffer values. So this record's method is probably further below measured moduli, on average, than that comparison shows.", "properties": {"density": {"bar": "missed, with an error in a change of 9%, against a bar of 5.5% and 80% for predicting no change", "least_change_taken_as_resolved": "10%"}, "Young's modulus": {"bar": "unchecked", "least_change_taken_as_resolved": "22%"}}}, "atoms_in_the_cell": {"Mo": 57, "N": 24, "Zn": 19}, "density_g_per_cm3": 8.705, "youngs_modulus_gpa": 155.664, "mean_coordination": 10.42, "mean_bond_length_angstrom": 2.664, "formation_energy_ev_per_atom": -0.019, "bulk_modulus_gpa": 191.055, "shear_modulus_gpa": 57.053, "failures": [], "structure_from_the_learned_potential": {"cubic_cell_side_angstrom": 11.03, "positions_angstrom": {"Mo": [[3.183, 5.064, 0.752], [0.869, 1.66, 8.634], [0.29, 6.109, 1.386], [9.583, 0.275, 1.79], [9.591, 1.547, 10.049], [2.28, 10.237, 9.384], [7.333, 2.899, 0.017], [2.828, 1.934, 10.267], [7.856, 10.52, 8.962], [7.556, 3.084, 8.205], [2.43, 7.178, 5.256], [10.17, 4.151, 8.477], [5.699, 0.735, 10.228], [7.371, 8.076, 9.724], [0.382, 7.37, 3.668], [7.081, 4.66, 4.42], [8.702, 5.976, 7.671], [5.147, 2.785, 6.142], [4.323, 9.067, 11.026], [0.017, 2.791, 1.785], [6.014, 0.015, 6.449], [2.68, 9.563, 6.762], [3.672, 0.569, 4.924], [0.746, 0.342, 0.197], [2.14, 4.214, 8.146], [6.943, 10.277, 0.848], [9.936, 9.202, 10.921], [0.898, 0.449, 5.816], [3.558, 0.155, 1.389], [4.86, 8.659, 5.518], [3.11, 4.553, 5.636], [9.017, 8.379, 2.284], [5.675, 0.905, 2.845], [0.177, 5.479, 5.791], [4.557, 3.349, 3.514], [7.523, 10.318, 3.869], [7.387, 5.169, 9.941], [10.181, 4.514, 3.533], [7.058, 8.01, 6.708], [4.804, 6.054, 3.429], [0.805, 6.545, 8.227], [4.922, 3.945, 9.437], [1.548, 2.743, 4.229], [0.895, 4.33, 10.497], [7.556, 1.802, 5.284], [8.233, 2.72, 2.653], [5.051, 6.484, 9.809], [0.819, 9.177, 1.775], [4.801, 9.232, 2.803], [8.981, 6.666, 4.878], [1.959, 5.032, 3.164], [9.996, 1.545, 4.33], [7.882, 5.702, 2.31], [2.853, 7.279, 2.118], [1.726, 7.497, 10.412], [6.221, 7.529, 1.163], [5.763, 5.402, 7.203]], "N": [[5.434, 10.427, 4.425], [3.55, 7.012, 0.077], [7.96, 8.402, 0.593], [8.72, 10.809, 10.855], [2.914, 3.983, 9.974], [7.601, 0.59, 2.302], [2.045, 5.812, 6.775], [0.676, 2.294, 10.695], [3.42, 2.582, 5.003], [9.683, 6.495, 2.831], [1.345, 10.927, 7.701], [3.811, 0.033, 10.352], [3.039, 9.266, 1.619], [7.562, 1.582, 9.559], [6.573, 1.827, 7.091], [0.94, 9.351, 10.684], [6.55, 2.722, 3.789], [9.188, 2.257, 0.924], [6.711, 6.741, 8.394], [5.098, 4.71, 5.111], [7.431, 6.013, 6.022], [5.942, 10.879, 8.461], [3.816, 7.769, 3.92], [4.208, 4.076, 7.51]], "Zn": [[5.75, 4.895, 1.046], [4.988, 9.14, 8.317], [1.87, 9.577, 4.243], [9.424, 4.462, 0.47], [4.876, 2.626, 0.894], [9.932, 6.494, 10.07], [3.516, 1.268, 7.641], [8.75, 10.346, 6.235], [3.525, 7.199, 7.756], [0.085, 8.361, 6.169], [10.461, 10.513, 8.312], [0.492, 2.979, 6.467], [1.148, 0.541, 2.902], [9.138, 3.812, 5.964], [9.594, 1.58, 7.173], [2.613, 2.621, 1.878], [6.842, 7.747, 3.838], [10.305, 9.899, 4.078], [9.541, 8.35, 8.173]]}}, "structure_relaxed_by_dft": {"cubic_cell_side_angstrom": 11.037, "positions_angstrom": {"Mo": [[3.202, 5.052, 0.796], [0.911, 1.426, 8.647], [0.255, 6.17, 1.413], [9.633, 0.247, 1.789], [9.606, 1.401, 10.042], [2.461, 10.074, 9.298], [7.363, 2.882, 11.004], [2.766, 1.964, 10.296], [7.766, 10.481, 8.961], [7.536, 3.048, 8.169], [2.454, 7.282, 5.276], [10.202, 4.137, 8.572], [5.659, 0.679, 10.345], [7.388, 8.051, 9.686], [0.456, 7.402, 3.702], [7.027, 4.634, 4.456], [8.724, 5.913, 7.689], [5.157, 2.842, 6.286], [4.331, 9.021, 0.057], [11.023, 2.766, 1.794], [5.799, 0.021, 6.573], [2.844, 9.926, 6.69], [3.759, 0.618, 4.867], [0.764, 0.262, 0.193], [2.172, 4.542, 8.243], [6.984, 10.176, 0.85], [9.993, 9.15, 10.862], [0.826, 0.529, 5.816], [3.519, 0.22, 1.524], [4.962, 8.722, 5.452], [3.019, 4.552, 5.708], [9.082, 8.337, 2.207], [5.798, 1.008, 2.703], [0.277, 5.409, 5.803], [4.535, 3.381, 3.584], [7.46, 10.348, 3.89], [7.386, 5.167, 9.901], [10.157, 4.509, 3.417], [7.053, 7.962, 6.627], [4.883, 5.987, 3.301], [0.666, 6.654, 8.162], [4.861, 3.931, 9.403], [1.49, 2.767, 4.335], [0.868, 4.25, 10.542], [7.532, 1.794, 5.196], [8.293, 2.711, 2.596], [4.996, 6.503, 9.847], [0.858, 9.156, 1.737], [4.811, 9.296, 2.834], [9.049, 6.582, 4.907], [1.972, 5.006, 3.111], [9.942, 1.485, 4.274], [7.866, 5.688, 2.345], [2.955, 7.307, 2.142], [1.687, 7.474, 10.424], [6.3, 7.476, 1.167], [5.775, 5.418, 7.237]], "N": [[5.462, 10.551, 4.419], [3.513, 7.025, 0.059], [8.036, 8.347, 0.518], [8.737, 10.731, 10.766], [2.89, 3.989, 10.05], [7.678, 0.472, 2.256], [2.061, 6.008, 6.777], [0.623, 2.215, 10.68], [3.424, 2.579, 5.114], [9.712, 6.523, 2.867], [1.208, 10.729, 7.693], [3.739, 10.985, 10.525], [3.043, 9.302, 1.613], [7.493, 1.549, 9.559], [6.655, 1.779, 6.981], [0.958, 9.357, 10.594], [6.575, 2.741, 3.673], [9.185, 2.239, 0.854], [6.66, 6.736, 8.415], [5.058, 4.808, 5.147], [7.438, 6.014, 6.031], [5.807, 10.945, 8.516], [3.955, 7.654, 3.999], [4.162, 4.215, 7.507]], "Zn": [[5.785, 4.865, 0.981], [5.097, 9.063, 8.33], [1.896, 9.667, 4.209], [9.398, 4.511, 0.479], [4.861, 2.649, 0.892], [9.889, 6.49, 10.098], [3.704, 1.282, 7.888], [8.716, 10.327, 6.198], [3.225, 7.586, 8.003], [0.061, 8.455, 6.137], [10.333, 10.471, 8.188], [0.676, 3.015, 6.693], [1.126, 0.57, 2.896], [9.219, 3.778, 5.891], [9.626, 1.623, 7.171], [2.59, 2.616, 1.957], [6.928, 7.774, 3.811], [10.289, 9.865, 4.071], [9.452, 8.333, 8.051]]}}, "run_times": ["tight r²SCAN relaxation in our DFT code, 5 runs (100 atoms): 37 to 74 s each on 16 vCPUs (AMD EPYC, Intel Xeon).", "r²SCAN relaxations in our DFT code at a strain of each sign, 19 runs (100 atoms): 55 to 222 s each on 16 vCPUs (AMD EPYC, Intel Xeon)."]}